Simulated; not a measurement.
{"formula": "CaAl2Ge2O8", "space_group": "P-3", "property": "Seebeck coefficient against doping and temperature", "of": {"carriers": "electrons"}, "method": {"name": "Boltzmann equation at a constant relaxation time, on HSE06's bands with spin–orbit coupling, as our own script fitted them to its levels and r²SCAN's", "program": "The DFT code and BoltzTraP2 26.3.1", "known_error": "In our only tests with gaps over 1 eV in r²SCAN, on three oxides and TiCoSb, whose gaps reach 2.2 eV, it fell short of all 14 measured coefficients, typically by a third."}, "notes": ["BoltzTraP2 interpolated the bands from 94 k-points that symmetry leaves distinct, and misses further points near the edges by about 1 meV.", "Each mass is that of one parabolic band with as many electrons and the same conductivity or Seebeck coefficient.", "The values without an axis are for grains of all orientations side by side.", "While one sign of carrier conducts, the coefficient depends on how the relaxation time changes with energy, and not on its length. The second set of values has scattering in proportion to the density of states, which in doped crystals missed measurements by more, nearly always falling short, and sometimes had the wrong sign.", "The highest power factor is sought among the dopings of 10¹⁷ to 10²¹ per cm³ that give the coefficient the carriers' own sign, and leave the Fermi level within 0.5 eV of the gap.", "Doping only moves the Fermi level in the static crystal's bands, which is crude at 10²¹ per cm³. Phonon drag and polarons are left out, and whether the crystal can be so doped or so heated isn't calculated.", "The remaining notes are on the crystal's structure and ground state.", "The gap in r²SCAN is typically 20 to 30% too narrow, by our tests."], "caution": "Some of these results are doubtful; see the notes after them.", "structure": {"cell": {"a": 5.232, "c": 7.496}, "sites": [["Ca", "1a", 0, 0, 0], ["Al", "2d", "1/3", "2/3", 0.2737], ["Ge", "2d", "1/3", "2/3", 0.727], ["O", "2d", "1/3", "2/3", 0.5005], ["O", "6g", 0.0009, 0.3747, 0.8121]], "relaxed_in": "r²SCAN", "starting_structure": "a calculated one, made by putting other elements into a structure from the Materials Project or the Crystallography Open Database and relaxing it with the learned potential PET-OMat"}, "values": {"net_doping_per_cm3": [1e+18, 1e+19, 1e+20, 1e+21], "seebeck_coefficient_microvolt_per_K": {"300 K": [-388, -199, -61, null], "600 K": [-478, -283, -113, null], "900 K": [-532, -335, -154, null]}, "seebeck_coefficient_with_scattering_by_density_of_states_microvolt_per_K": {"300 K": [-339, -157, -39, null], "600 K": [-430, -237, -78, null], "900 K": [-482, -287, -112, null]}, "seebeck_coefficient_by_axis_microvolt_per_K": {"a": {"300 K": [-388, -199, -61, null], "600 K": [-478, -284, -113, null], "900 K": [-532, -336, -154, null]}, "c": {"300 K": [-388, -199, -61, null], "600 K": [-478, -283, -113, null], "900 K": [-532, -335, -153, null]}}, "conductivity_over_relaxation_time_1e18_per_ohm_m_s": {"300 K": [0.063, 0.63, 6.0, null], "600 K": [0.061, 0.61, 5.9, null], "900 K": [0.06, 0.6, 5.8, null]}, "conductivity_over_relaxation_time_by_axis_1e18_per_ohm_m_s": {"a": {"300 K": [0.065, 0.65, 6.2, null], "600 K": [0.063, 0.63, 6.1, null], "900 K": [0.062, 0.62, 6.0, null]}, "c": {"300 K": [0.059, 0.58, 5.6, null], "600 K": [0.057, 0.57, 5.5, null], "900 K": [0.056, 0.55, 5.4, null]}}, "fermi_level_above_the_conduction_band_bottom_eV": {"300 K": [-0.05, 0.02, 0.17, null], "600 K": [-0.16, -0.03, 0.16, null], "900 K": [-0.29, -0.1, 0.13, null]}, "conductivity_mass_in_electron_masses": {"300 K": [0.45, 0.45, 0.47, null], "600 K": [0.46, 0.46, 0.48, null], "900 K": [0.47, 0.47, 0.49, null]}, "seebeck_mass_in_electron_masses": {"300 K": [0.44, 0.44, 0.45, null], "600 K": [0.45, 0.45, 0.45, null], "900 K": [0.45, 0.45, 0.45, null]}, "highest_power_factor_over_relaxation_time_1e10_W_per_m_K2_s": {"300 K": 2.8, "600 K": 7.7, "900 K": 14}, "doping_at_that_power_factor_per_cm3": {"300 K": 3e+19, "600 K": 7e+19, "900 K": 1e+20}, "seebeck_coefficient_at_that_power_factor_microvolt_per_K": {"300 K": -128, "600 K": -135, "900 K": -133}, "gap_of_these_bands_eV": 5.67}, "ground_state": {"method": "r²SCAN", "program": "dft", "energy_above_hull_meV_per_atom": 42, "magnetic_order": "none"}, "notes_on_the_results": {"notes": ["The bands are r²SCAN's, corrected by a fit to HSE06's own levels at 46 k-points. Near the edges the fit misses a point that is left out of it by about 1 meV, on average.", "The bands have a gap of 5.67 eV, against a gap of 4.50 eV in r²SCAN with spin–orbit coupling.", "Within 0.3 eV of their bottom, the conduction bands have minima at Γ (one valley).", "A null Seebeck coefficient at one doping is where the Fermi level would lie over 0.5 eV beyond the gap, which wasn't calculated."]}, "run_times": {"this_property": ["r²SCAN+SOC single point with band energies, 4 runs (13 atoms, 48 k-points): from 10 s (bands at 38 k-points) to 30 s (bands at 68 k-points) on 16 vCPUs (Intel Xeon), summing to 65 s.", "Gaussian-process model of a hybrid's correction to the bands, 3 runs: 1 to 2 s each on 4 vCPUs (AMD EPYC), summing to 4 s.", "HSE06+SOC single point with band energies, 2 runs (13 atoms, 24 k-points, light settings): 3.3 min (bands at 17 k-points) and 3.8 min (bands at 21 k-points) on 16 vCPUs (Intel Xeon).", "BoltzTraP2, band interpolation and Boltzmann transport (13 atoms, 9 bands, 94 irreducible k-points): 6 s on 4 vCPUs (AMD EPYC).", "BoltzTraP2, band interpolation and search for valleys (13 atoms, 9 bands, 94 irreducible k-points): 3 s on 4 vCPUs (AMD EPYC).", "Together these used 2.2 vCPU-hours."]}}